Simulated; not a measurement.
{"formula": "NaSn2(PO4)3", "space_group": "R-3", "property": "Seebeck coefficient against doping and temperature", "of": {"carriers": "electrons"}, "method": {"name": "Boltzmann equation at a constant relaxation time, on HSE06's bands with spin–orbit coupling, as our own script fitted them to its levels and r²SCAN's", "program": "The DFT code and BoltzTraP2 26.3.1", "known_error": "In our only tests with gaps over 1 eV in r²SCAN, on three oxides and TiCoSb, whose gaps reach 2.2 eV, it fell short of all 14 measured coefficients, typically by a third."}, "notes": ["BoltzTraP2 interpolated the bands from 62 k-points that symmetry leaves distinct, and misses further points near the edges by about 3 meV.", "Each mass is that of one parabolic band with as many electrons and the same conductivity or Seebeck coefficient.", "The values without an axis are for grains of all orientations side by side.", "While one sign of carrier conducts, the coefficient depends on how the relaxation time changes with energy, and not on its length. The second set of values has scattering in proportion to the density of states, which in doped crystals missed measurements by more, nearly always falling short, and sometimes had the wrong sign.", "The highest power factor is sought among the dopings of 10¹⁷ to 10²¹ per cm³ that give the coefficient the carriers' own sign, and leave the Fermi level within 0.5 eV of the gap.", "Doping only moves the Fermi level in the static crystal's bands, which is crude at 10²¹ per cm³. Phonon drag and polarons are left out, and whether the crystal can be so doped or so heated isn't calculated.", "The remaining notes are on the crystal's structure and ground state.", "The gap in r²SCAN is typically 20 to 30% too narrow, by our tests."], "caution": "Some of these results are doubtful; see the notes after them.", "values": {"net_doping_per_cm3": [1e+18, 1e+19, 1e+20, 1e+21], "seebeck_coefficient_microvolt_per_K": {"300 K": [-403, -213, -69, null], "600 K": [-494, -299, -124, null], "900 K": [-548, -351, -167, null]}, "seebeck_coefficient_with_scattering_by_density_of_states_microvolt_per_K": {"300 K": [-353, -169, -45, null], "600 K": [-445, -251, -87, null], "900 K": [-497, -301, -122, null]}, "seebeck_coefficient_by_axis_microvolt_per_K": {"a": {"300 K": [-403, -213, -69, null], "600 K": [-494, -298, -124, null], "900 K": [-548, -351, -166, null]}, "c": {"300 K": [-403, -213, -69, null], "600 K": [-494, -299, -125, null], "900 K": [-549, -352, -169, null]}}, "conductivity_over_relaxation_time_1e18_per_ohm_m_s": {"300 K": [0.056, 0.55, 5.3, null], "600 K": [0.054, 0.54, 5.2, null], "900 K": [0.052, 0.52, 5.1, null]}, "conductivity_over_relaxation_time_by_axis_1e18_per_ohm_m_s": {"a": {"300 K": [0.055, 0.54, 5.2, null], "600 K": [0.053, 0.53, 5.1, null], "900 K": [0.051, 0.51, 5.0, null]}, "c": {"300 K": [0.058, 0.57, 5.5, null], "600 K": [0.056, 0.56, 5.4, null], "900 K": [0.055, 0.54, 5.3, null]}}, "fermi_level_above_the_conduction_band_bottom_eV": {"300 K": [-0.06, 0.01, 0.15, null], "600 K": [-0.17, -0.04, 0.13, null], "900 K": [-0.3, -0.12, 0.11, null]}, "conductivity_mass_in_electron_masses": {"300 K": [0.51, 0.51, 0.53, null], "600 K": [0.52, 0.52, 0.54, null], "900 K": [0.54, 0.54, 0.55, null]}, "seebeck_mass_in_electron_masses": {"300 K": [0.5, 0.5, 0.51, null], "600 K": [0.5, 0.5, 0.51, null], "900 K": [0.51, 0.51, 0.52, null]}, "highest_power_factor_over_relaxation_time_1e10_W_per_m_K2_s": {"300 K": 2.9, "600 K": 8.1, "900 K": 15}, "doping_at_that_power_factor_per_cm3": {"300 K": 3e+19, "600 K": 8e+19, "900 K": 2e+20}, "seebeck_coefficient_at_that_power_factor_microvolt_per_K": {"300 K": -128, "600 K": -137, "900 K": -131}, "gap_of_these_bands_eV": 5.77}, "structure": {"cell": {"a": 8.577, "c": 22.447}, "sites": [["Na", "3a", 0, 0, 0], ["Na", "3b", 0, 0, 0.5], ["Sn", "6c", 0, 0, 0.1451], ["Sn", "6c", 0, 0, 0.3531], ["P", "18f", 0.0011, 0.2928, 0.7498], ["O", "18f", 0.0037, 0.8032, 0.1925], ["O", "18f", 0.0131, 0.1872, 0.0862], ["O", "18f", 0.0488, 0.2179, 0.6953], ["O", "18f", 0.0569, 0.2049, 0.4113]], "relaxed_in": "r²SCAN", "starting_structure": "a calculated one from the Materials Project"}, "ground_state": {"method": "r²SCAN", "program": "dft", "energy_above_hull_meV_per_atom": 0, "magnetic_order": "none"}, "notes_on_the_results": {"notes": ["The bands are r²SCAN's, corrected by a fit to HSE06's own levels at 34 k-points. Near the edges the fit misses a point that is left out of it by about 3 meV, on average.", "The bands have a gap of 5.77 eV, against a gap of 4.59 eV in r²SCAN with spin–orbit coupling.", "Within 0.3 eV of their bottom, the conduction bands have minima at Γ (one valley).", "A null Seebeck coefficient at one doping is where the Fermi level would lie over 0.5 eV beyond the gap, which wasn't calculated."]}, "run_times": {"this_property": ["r²SCAN+SOC single point with band energies, 5 runs (36 atoms, 25 k-points): from 16 s (bands at 17 k-points) to 67 s (bands at 18 k-points) on 16 vCPUs, summing to 3.8 min.", "Gaussian-process model of a hybrid's correction to the bands, 3 runs: 1 s each on 4 vCPUs (AMD EPYC), summing to 3 s.", "HSE06+SOC single point with band energies, 5 runs (36 atoms, 2×2×2 k-mesh, bands at 6 k-points, light settings): 3.0 to 3.4 min each on 32 vCPUs (Intel Xeon), summing to 16 min.", "BoltzTraP2, band interpolation and Boltzmann transport (36 atoms, 20 bands, 62 irreducible k-points): 3 s on 4 vCPUs (AMD EPYC).", "BoltzTraP2, band interpolation and search for valleys (36 atoms, 20 bands, 62 irreducible k-points): 1 s on 4 vCPUs (AMD EPYC).", "Together these used 9.5 vCPU-hours."]}}